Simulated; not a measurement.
{"formula": "Sr2AgF6", "space_group": "P-1", "property": "band gap and magnetic moments under pressure", "method": {"name": "r²SCAN, from cells of slightly less and more volume with the shape and atoms relaxed, at 0 K", "program": "dft", "known_error": "In our tests of r²SCAN on nine mostly stiff crystals without moments, the gap's dE/d ln V was on average 1.0 eV from the measured one and its dE/dP 7 meV per GPa, though a soft crystal's error per GPa can be many times that, and those tests say nothing of a magnet's slopes."}, "notes": ["The remaining notes are on the crystal's structure and ground state.", "r²SCAN can choose the wrong magnetic order, or give one to a crystal that really has none."], "caution": "Some of these results are doubtful; see the notes after them.", "structure": {"cell": {"a": 4.114, "b": 5.662, "c": 6.735, "alpha": 108.13, "beta": 106.88, "gamma": 95.03}, "sites": [["Ag", "1a", 0, 0, 0], ["Sr", "2i", 0.3312, 0.3316, 0.6682], ["F", "2i", 0.149, 0.4516, 0.3388], ["F", "2i", 0.1936, 0.9481, 0.3156], ["F", "2i", 0.4368, 0.245, 0.0194]], "relaxed_in": "r²SCAN", "starting_structure": "a calculated one from the Alexandria database"}, "values": {"gap_slope_with_pressure_meV_per_GPa": 4.0, "gap_slope_with_log_volume_eV": -0.23, "least_direct_gap_slope_with_log_volume_eV": 2.85, "log_moment_slope_with_log_volume": 0.15, "hydrostatic_bulk_modulus_GPa": 57.9}, "ground_state": {"method": "r²SCAN", "program": "dft", "energy_above_hull_meV_per_atom": 47, "band_gap_eV": 1.2, "magnetic_order": "ferromagnetic", "kind_of_order_is_decided_in_this_method": false}, "notes_on_the_results": {"notes": ["With 2% less and more volume (steps of 0.02 in ln V), and the shape and atoms relaxed, in the same magnetic order, the pressure changes by +1.24 and −1.08 GPa, which is a bulk modulus of 57.9 GPa. Each 1% of volume changes a by 0.40%, b by 0.34% and c by 0.22%, and the angles too.", "The r²SCAN gap changes by +4 meV when squeezed and by −5 meV when stretched, so dE/d ln V is −0.23 eV and dE/dP is 4.0 meV per GPa.", "The least direct gap changes by −56 meV when squeezed and by +58 meV when stretched, so its dE/d ln V is 2.85 eV and its dE/dP is −49.2 meV per GPa.", "The integral of the spin density's size, which is 0.12 μB per atom, changes by −0.30% when squeezed and by +0.29% when stretched, so d ln m/d ln V is 0.15. The net moment doesn't change.", "A slope of under 1 eV in the volume is within the method's error, so even its sign is unsure.", "The remaining notes are on the crystal's structure and ground state.", "The crystal's relaxation began in space group Immm with 9 atoms in the primitive cell, and didn't keep that symmetry.", "Another structure of this formula, one built by analogy with a form of Sr₂CuF₆, in space group Cmce, lies 44 meV per atom below the crystal.", "The magnetic order is undecided, since the lowest states are too close to rank with confidence.", "The gap depends on the order: in r²SCAN and on the same k-points, another state, with opposed spins and no net moment, has a gap that is 0.11 eV wider.", "Without a U, the gap in r²SCAN of a compound with moments on an open d shell can be several times too narrow."]}, "run_times": {"this_property": ["r²SCAN relaxation in a fixed cell, 11 runs (36 atoms, 72 k-points, spin-polarised): from 70 s (3 steps) to 4.6 min (4 steps) on 16 vCPUs, summing to 32 min.", "r²SCAN single point, 3 runs (9 atoms, 300 k-points, spin-polarised): 14 to 22 s each on 16 vCPUs (Intel Xeon), summing to 57 s.", "r²SCAN single point with band energies, 3 runs (9 atoms, 300 k-points, bands at 119 k-points, spin-polarised): 9 to 21 s each on 16 vCPUs, summing to 49 s.", "Together these used 9.1 vCPU-hours."]}}